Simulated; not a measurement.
{"material": "amorphous B₃₇Si₃₂Y₃₁ oxynitride with 50% N", "nominal_atomic_percent": {"B": 15.89, "N": 28.52, "O": 28.52, "Si": 13.75, "Y": 13.32}, "how_its_cells_were_made": "The learned potential PET-MAD-S 1.6 cooled 6 melts of about 100 atoms (starting temperature 3900 to 4500 K) at 110 to 120 K/ps, with its pressure corrected to DFT's, to 45% of their starting temperature, and then to 300 K in a few ps. VASP, in r²SCAN+rVV10 without spin, then relaxed each glass's atoms and volume at 0 K. Springs kept the hot anions from pairing. So fast a quench leaves more disorder than a real glass has, and the composition may really crystallise or unmix.", "caution": "Some of these results are doubtful; see the notes after them.", "cell": "Number 5 of 6. One cell's values scatter about the glass's.", "atoms_in_the_cell": {"B": 16, "N": 28, "O": 29, "Si": 13, "Y": 14}, "structure": {"method": "A learned potential's quench, last relaxed in r²SCAN+rVV10 by our DFT code.", "cubic_cell_side_angstrom": 10.777, "positions_angstrom": {"B": [[3.58, 2.03, 1.33], [9.93, 5.32, 5.74], [1.44, 6.19, 1.71], [3.19, 6.65, 8.48], [0.72, 1.04, 7.45], [7.28, 6.43, 10.35], [3.5, 3.28, 3.47], [0.24, 10.55, 2.58], [1.76, 1.74, 2.74], [9.78, 3.67, 8.72], [8.78, 9.65, 1.72], [7.18, 4.53, 0.84], [4.2, 8.75, 9.54], [2.62, 10.31, 8.1], [5.19, 5.12, 4.07], [0.84, 8.34, 2.18]], "N": [[0.34, 4.0, 8.75], [7.79, 5.79, 0.74], [8.51, 3.43, 8.74], [0.14, 8.26, 9.6], [5.13, 6.13, 3.0], [9.59, 10.45, 2.63], [5.97, 6.0, 9.67], [5.61, 3.33, 8.64], [5.82, 4.14, 0.67], [1.0, 9.58, 1.74], [7.96, 6.78, 4.21], [6.12, 4.88, 5.12], [2.25, 2.66, 3.78], [4.15, 1.79, 6.89], [4.17, 6.15, 7.64], [1.63, 0.52, 8.47], [4.34, 1.31, 0.34], [0.93, 0.76, 3.34], [6.65, 7.05, 6.77], [6.99, 0.62, 2.94], [1.5, 6.18, 0.31], [3.15, 7.63, 9.56], [7.92, 7.52, 9.7], [2.16, 1.84, 1.34], [3.96, 4.33, 4.28], [8.9, 9.69, 8.53], [0.69, 7.08, 2.62], [5.35, 0.1, 5.26]], "O": [[4.25, 2.75, 2.37], [3.49, 10.04, 9.19], [8.21, 8.49, 2.3], [8.64, 5.11, 6.07], [4.93, 9.04, 10.74], [10.77, 5.92, 6.68], [3.57, 4.21, 10.08], [7.08, 1.32, 9.74], [2.25, 5.22, 2.26], [7.99, 9.46, 4.94], [5.23, 8.35, 8.53], [10.17, 1.13, 7.76], [10.4, 4.31, 1.66], [8.59, 10.02, 0.45], [1.16, 1.41, 6.21], [7.02, 1.85, 7.01], [2.1, 4.44, 6.51], [5.89, 8.78, 3.64], [3.67, 8.06, 2.06], [10.28, 2.13, 0.26], [9.29, 2.27, 2.85], [3.67, 7.69, 4.74], [2.94, 9.81, 6.85], [10.55, 4.86, 4.58], [6.12, 10.44, 7.59], [1.78, 6.23, 8.43], [8.0, 3.38, 1.09], [4.23, 10.71, 2.97], [9.09, 1.16, 4.96]], "Si": [[4.54, 7.63, 3.36], [1.44, 7.27, 9.83], [8.61, 0.83, 3.44], [9.53, 2.97, 1.39], [5.27, 4.38, 9.88], [7.62, 8.35, 3.87], [7.12, 2.52, 8.59], [1.03, 5.01, 7.57], [7.3, 5.99, 5.59], [5.6, 0.96, 6.69], [5.72, 6.77, 8.15], [5.69, 10.61, 3.66], [9.3, 8.24, 9.21]], "Y": [[9.21, 6.16, 2.45], [3.63, 1.89, 9.1], [0.06, 2.51, 4.68], [3.31, 10.13, 1.07], [8.42, 10.74, 6.68], [4.98, 8.77, 6.31], [2.98, 0.71, 5.15], [6.85, 9.73, 9.64], [4.13, 6.11, 0.96], [10.34, 0.16, 9.78], [2.1, 5.63, 4.47], [4.52, 4.09, 6.54], [1.32, 3.84, 0.24], [6.26, 1.92, 1.12]]}}, "density": {"method": "The volume that VASP's r²SCAN+rVV10 gave after the learned potential's quench.", "known_error": "It was 4% from the measured density (root mean square) in 45 oxide glasses and dense films.", "g_per_cm3": 3.5}, "thermal_conductivity": {"method": "Calculated by the harmonic theory of Allen and Feldman, in r²SCAN+rVV10 without spin, by our plane-wave PAW DFT code. That relaxed the cell's atoms again at its volume, to 0.003 eV/Å, and found its force constants by perturbation theory, at 500 eV and Γ. They were interpolated to 4×4×4 wavevectors, with the long-ranged forces of the Born charges. A mode's diffusivity sums its couplings to the others by the heat flux, and we gave that sum's delta function a Gaussian's standard deviation of 1.5 meV, which is four spacings of the lower half of the modes. The modes have Bose–Einstein statistics, and the structure is frozen at every temperature. Anharmonicity, the long free paths of sound waves, any electrons' heat and a film's interfaces are left out.", "known_error": "It usually reads low, and it failed its check on films. For about 55 bulk oxide glasses at room temperature, it gave a median 0.8 of the measured value, and 0.65 to 1.1 for eight in ten. About a quarter of those were measured as diffusivities, which we multiplied by our own heat capacities. For 19 oxide and nitride films the median was 0.8 too, but that range was 0.5 to 1.6, and it predicted the changes between one laboratory's films no better than assuming none. In–Zn and In–Ga–Zn oxides read 0.45 to 0.75, and no oxide of Hf or Zr could be checked. Other temperatures are nearly unchecked, and the cold values can be much lower still, as Si₃N₄'s was at 100 K.", "at_300_k_w_per_m_k": 0.72, "along_x_y_and_z_at_300_k_w_per_m_k": [0.774, 0.685, 0.701], "by_temperature_w_per_m_k": {"100 K": 0.379, "150 K": 0.511, "200 K": 0.603, "250 K": 0.67, "300 K": 0.72, "400 K": 0.788, "500 K": 0.831, "600 K": 0.859}}, "dielectric_response": {"method": "Perturbation theory in r²SCAN+rVV10 by our DFT code, on a shifted 2×2×2 mesh, with the ions' part from the harmonic modes at Γ. One soft mode can dominate that part in a cell.", "known_error": "These weren't themselves checked against measurements. In 356 oxide cells both constants were a median 2% above those of a method in VASP, whose static constant erred by about 25% against measured oxides. That one was 1.6 to 1.8 times too high for five of nine films with much La or Zr, and only 0.4 to 0.6 of the four highest measured constants, those of Nb₂O₅, SrTa₂O₆, LaLuO₃ and a bismuth borate.", "electronic_dielectric_constant": 3.68, "static_dielectric_constant": 11.3, "mean_born_charges_e": {"B": 2.04, "N": -2.37, "O": -2.04, "Si": 3.2, "Y": 3.65}}, "notes_on_the_results": {"caution": ["In this cell, as last relaxed in r²SCAN+rVV10 by our DFT code, boron has only two neighbours within 2 Å at 2 of 16 sites. The learned potential's fast quench often leaves such atoms, which a real glass needn't have. In r²SCAN+rVV10, cells with them typically have a harmonic mode at 1,800 to 2,100 cm⁻¹, which cells without them lack."]}, "run_times": ["r²SCAN+rVV10 relaxation, perturbation theory with a field and Allen–Feldman sums in our DFT code (100 atoms): 300 s on 16 vCPUs (AMD EPYC)."]}